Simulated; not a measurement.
{"formula": "Co3Ir7", "space_group": "C2/m", "property": "relaxed structure and formation energy", "method": {"name": "r²SCAN", "program": "dft", "known_error": "On magnetic metals in our tests, it missed measured formation enthalpies by 0.08 eV per atom and volumes by 2% on average. Its competing phases and elements may have used any of our builds. Put on one zero, their energies agreed within 0.13 meV per atom in nine of ten, but about one magnetic run in fifty ended in another state."}, "notes": ["A learned potential took the relaxation's first steps, and DFT finished it. No distortion of lower symmetry was looked for, except any that an order of spins or orbitals brings, so the crystal may be unstable against one.", "The values with spin–orbit coupling rest on a further run, with no atom moved and the spins started along c. All the others leave it out.", "The hull is built from a list of measured and predicted phases of these elements, in the same method. Most of those were relaxed by a learned potential and then loosely by DFT, which in a few left the potential's cell as it was.", "In our tests the cohesive energies of 22 transition metals missed by 0.4 eV per atom on average, and a compound carries its elements' errors in proportion.", "The states at the Fermi level are averaged over about 0.1 eV.", "A label such as Co1 counts that element's sites, in the structure's order.", "The formation energy is relative to ferromagnetic fcc Co (lower in r²SCAN than its usual form) and fcc Ir.", "Our list of phases has no other structure of this formula, so none was compared.", "r²SCAN puts the magnetic metals Cr, Fe and Co too low in energy beside many of their compounds, so one that has been made can seem unstable, most of all where that element is among its competing phases. In our tests, the formation energies of CoSb, Co₂P, Zr₂Co, HfCo₂, FeGe, FeSi and Cr₃Si lay about 0.1 to 0.2 eV per atom above measured ones, but those of Pt's alloys with Cr or Fe (CrPt₃, FePt, FePt₃ and Fe₃Pt) lay about as far below.", "r²SCAN can give a metal moments that are too large, or that the real one lacks, and can choose the wrong order."], "structure": {"cell": {"a": 13.577, "b": 3.777, "c": 5.325, "beta": 101.83}, "sites": [["Co", "2a", 0, 0, 0], ["Co", "4i", 0.1966, 0, 0.6025], ["Ir", "2c", 0, 0, 0.5], ["Ir", "4i", 0.2014, 0, 0.1111], ["Ir", "4i", 0.398, 0, 0.697], ["Ir", "4i", 0.3994, 0, 0.1955]], "relaxed_in": "r²SCAN", "before_relaxation": {"source": "a calculated one from the Alexandria database", "space_group": "C2/m", "cell": {"a": 13.683, "b": 3.779, "c": 5.354, "beta": 101.84}, "sites": [["Co", "2a", 0, 0, 0], ["Co", "4i", 0.1971, 0, 0.5997], ["Ir", "2c", 0, 0, 0.5], ["Ir", "4i", 0.2023, 0, 0.1101], ["Ir", "4i", 0.3978, 0, 0.6965], ["Ir", "4i", 0.3999, 0, 0.196]]}}, "values": {"formation_energy_eV_per_atom": 0.041, "energy_above_hull_meV_per_atom": 41, "cohesive_energy_eV_per_atom": 6.36, "band_gap_eV": 0.0, "states_at_fermi_level_per_eV_per_atom": 1.01, "unenhanced_sommerfeld_coefficient_mJ_per_K2_per_mol_of_atoms": 2.38, "density_g_per_cm3": 18.92, "volume_Å3_per_atom": 13.36, "magnetic_order": "antiferromagnetic", "kind_of_order_is_decided_in_this_method": true, "net_moment_μB_per_formula_unit": 0.0, "formation_energy_with_spin_orbit_eV_per_atom": 0.031, "band_gap_with_spin_orbit_eV": 0.0, "states_at_fermi_level_with_spin_orbit_per_eV_per_atom": 0.99, "dimensions_of_bonding": 3, "is_polar": false, "nearest_neighbours_Å": {"Co–Ir": 2.61, "Ir–Ir": 2.63}, "neighbours": {"Co1": "12 Ir (6 at 2.66 and 6 at 2.68 Å) [cuboctahedron]", "Co2": "10 Ir at 2.61 to 2.70 Å and 2 Co at 2.74 Å [cuboctahedron]", "Ir1": "4 Co (2 at 2.61 and 2 at 2.66 Å) and 8 Ir (4 at 2.67 and 4 at 2.68 Å) [cuboctahedron]", "Ir2": "5 Co (3 at 2.63, 1 at 2.68 and 1 at 2.70 Å) and 7 Ir at 2.63 to 2.71 Å [cuboctahedron]", "Ir3": "5 Co (2 at 2.63 and 3 at 2.68 Å) and 7 Ir at 2.65 to 2.69 Å [cuboctahedron]", "Ir4": "8 Ir at 2.63 to 2.69 Å and 4 Co (2 at 2.65 and 2 at 2.66 Å) [cuboctahedron]"}, "lowest_mixture_of_other_formulas": [{"formula": "Ir", "share_of_atoms": 0.7}, {"formula": "Co", "share_of_atoms": 0.3}], "energy_above_that_mixture_meV_per_atom": 41}, "notes_on_the_results": {"notes": ["The relaxed crystal is itself among the listed phases, one from Alexandria."]}, "run_times": {"relaxation_and_ground_state": ["The learned potential PET-OMat, first guess at the structure, which DFT may not use (10 atoms): 8 s on 4 vCPUs (AMD EPYC).", "r²SCAN single point, 15 runs: from 10 s (10 atoms, 240 k-points, light settings) to 1.8 min (20 atoms, 120 k-points, spin-polarised, light settings) on 4 vCPUs, summing to 14 min.", "r²SCAN single point, 3 runs (20 atoms, spin-polarised): from 4 s (144 k-points, light settings) to 4 s (400 k-points) on one H100 GPU, summing to 12 s.", "r²SCAN relaxation, 4 runs (spin-polarised): from 15 s (10 atoms, 280 k-points, 5 steps) to 70 s (20 atoms, 160 k-points, 7 steps) on 16 vCPUs, summing to 2.8 min.", "r²SCAN relaxation (20 atoms, 160 k-points, spin-polarised, 7 steps): 6 s on one H100 GPU.", "r²SCAN relaxation (10 atoms, 280 k-points, spin-polarised, 6 steps): 3.6 min on 4 vCPUs (AMD EPYC 7R43).", "r²SCAN single point (10 atoms, 240 k-points, spin-polarised, light settings): 66 s on 4 vCPUs (Intel Xeon 6975P-C).", "r²SCAN single point with band energies (20 atoms, 400 k-points, bands at 244 k-points, spin-polarised): 93 s on 16 vCPUs (AMD EPYC).", "r²SCAN single point with density of states (20 atoms, 81 k-points, 648-point k-mesh for the density of states, spin-polarised): 2.5 min on 4 vCPUs (Intel Xeon 6975P-C).", "r²SCAN+SOC single point with density of states (20 atoms, 81 k-points, 648-point k-mesh for the density of states): 18 min on 16 vCPUs (AMD EPYC).", "Together these used 7.5 vCPU-hours and 17 s of an H100."]}}